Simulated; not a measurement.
{"material": "amorphous Al₀.₉Ta₀.₁O₁.₆ on monolayer MoS₂", "family": "amorphous insulators on monolayer channels", "design": {"channel": "MoS2", "host": "Al", "guest": "Ta", "share": 0.1, "nitrogen": 0}, "what": "one cell of amorphous Al₀.₉Ta₀.₁O₁.₆", "formula": "Al41Ta5O74", "method": "Quenched from the melt with the learned potential PET-MAD, which also gave the vibrations, and relaxed with its cell in r²SCAN (our DFT code). The gap with vibrations is from one snapshot, so its difference from the gap at rest is noisy. A gap is at Γ. It passes over one filled level for every 20 anions, and up to as many empty ones that are spread over fewer than ten atoms. The number of empty levels that are passed over is 2 in r²SCAN, 2 in HSE06, and in dielectric-dependent PBE0 2 at rest and 1 in the snapshot. So those four gaps may not all end on the same level. With 1 empty level passed over in each, and the same filled ones, the gaps would be 4.28, 5.45, 7.16 and 7.06 eV. Our DFT code is version 0.2.0, and VASP is version 6.6.1, in our patched build r10. PET-MAD gives forces in two ways, as the gradient of its energy and by a quicker direct prediction, which needn't agree with it. This cell was quenched with the gradient, and the glasses in the method's own check against measurements with the direct forces. The optical permittivity is from r²SCAN in VASP.", "check_against_measurements": {"summary": "This method failed its check, against 20 barriers for holes by photoemission on MoS₂ and WS₂ of one or more layers. A change of insulator was 1.31 eV off (root mean square), where 0.5 was allowed and predicting no change gives 1.28. The values were 1.0 eV off, and the worst, one each of TiO₂ and ZnO, 2.5 eV. Three changes of channel on silica were 0.95 eV off, against 0.57. Six conduction edges by internal photoemission were from 0.4 eV too low to 1.4 eV too high. These figures are from before hydrogen was tethered to the anions in the melt. The channel's gap, which the barrier for electrons subtracts, is unchecked, as are the density, the permittivity and the bonds.", "properties": {}}, "caveats": ["By our own rule, a cell is partly crystallised if its cations' strongest Bragg peak is over half a perfect crystal's. Glassy ones have 0.15 to 0.4 of it, and some lie between.", "The hybrid's gaps of these glasses can miss those of real films by about 2 eV either way. Silica's is 9.9 eV against a measured 8.9 (Afanas'ev and Stesmans, 2000)."], "quench_ps": 14.1, "partly_crystallised": false, "density_g_cm3": 3.716, "optical_permittivity_zz": 2.9, "gap_ev": {"r2scan": 4.452, "hse06": 5.569, "dielectric_dependent_pbe0": 7.263, "dielectric_dependent_pbe0_with_vibrations": 7.06}, "cations": {"Al": {"anions_around": 4.512, "median_bond_angstrom": 1.804}, "Ta": {"anions_around": 6.2, "median_bond_angstrom": 2.052}}, "largest_force_left_ev_angstrom": 0.044, "structure_from_learned_potential": {"lattice_angstrom": [[11.283, 0.0, 0.0], [0.0, 11.283, 0.0], [0.0, 0.0, 11.283]], "sites_fractional": [["Al", 0.597, 0.153, 0.4521], ["O", 0.3018, 0.791, 0.1653], ["Al", 0.9573, 0.4671, 0.4078], ["O", 0.9319, 0.6373, 0.9416], ["O", 0.6512, 0.2536, 0.5754], ["O", 0.4099, 0.1474, 0.9019], ["O", 0.1929, 0.5251, 0.8933], ["Al", 0.2528, 0.8698, 0.3027], ["O", 0.2777, 0.1191, 0.5339], ["Al", 0.7114, 0.085, 0.0543], ["O", 0.0896, 0.8456, 0.6835], ["Ta", 0.9895, 0.165, 0.7547], ["O", 0.452, 0.222, 0.4532], ["O", 0.1385, 0.0858, 0.7915], ["Al", 0.1632, 0.8118, 0.5529], ["O", 0.2716, 0.9195, 0.8408], ["O", 0.0963, 0.6222, 0.1093], ["O", 0.1358, 0.1553, 0.3515], ["O", 0.5094, 0.0134, 0.4953], ["O", 0.5094, 0.8685, 0.1908], ["O", 0.7764, 0.0086, 0.1754], ["O", 0.0004, 0.3701, 0.296], ["O", 0.7286, 0.0521, 0.4534], ["O", 0.8972, 0.8372, 0.3577], ["O", 0.4134, 0.6813, 0.8595], ["Al", 0.254, 0.1215, 0.9009], ["Al", 0.0587, 0.4896, 0.2014], ["O", 0.5676, 0.6894, 0.0443], ["Al", 0.6708, 0.6387, 0.1506], ["Al", 0.6643, 0.1908, 0.7197], ["Al", 0.917, 0.7786, 0.0151], ["O", 0.9607, 0.871, 0.1341], ["Al", 0.0989, 0.935, 0.0831], ["O", 0.0339, 0.3152, 0.6989], ["O", 0.6837, 0.6438, 0.8333], ["O", 0.2851, 0.2558, 0.2016], ["Al", 0.871, 0.0801, 0.5198], ["Al", 0.966, 0.4363, 0.6352], ["O", 0.5251, 0.3133, 0.0631], ["O", 0.8633, 0.4013, 0.5141], ["O", 0.796, 0.8524, 0.9396], ["Al", 0.5394, 0.9484, 0.633], ["Al", 0.4927, 0.0221, 0.1917], ["O", 0.053, 0.1871, 0.1416], ["Al", 0.3143, 0.3742, 0.2898], ["O", 0.0416, 0.7251, 0.5091], ["O", 0.9111, 0.5329, 0.7319], ["O", 0.2137, 0.5, 0.2642], ["Al", 0.0613, 0.2721, 0.0108], ["O", 0.7112, 0.0554, 0.8962], ["Al", 0.9471, 0.7861, 0.6171], ["O", 0.1871, 0.9271, 0.4545], ["O", 0.7325, 0.2192, 0.1415], ["O", 0.4717, 0.4144, 0.2829], ["Al", 0.1144, 0.9221, 0.8171], ["Al", 0.834, 0.6342, 0.8131], ["Al", 0.7103, 0.3685, 0.4852], ["Al", 0.2278, 0.6503, 0.1881], ["Al", 0.5212, 0.5369, 0.3732], ["Al", 0.4185, 0.742, 0.5231], ["O", 0.2866, 0.3788, 0.4574], ["O", 0.2017, 0.0564, 0.0354], ["Al", 0.2075, 0.1187, 0.1996], ["Al", 0.8235, 0.8627, 0.2205], ["Al", 0.5713, 0.7213, 0.8939], ["O", 0.6129, 0.2764, 0.8334], ["O", 0.0687, 0.4898, 0.5191], ["O", 0.7964, 0.7261, 0.1386], ["O", 0.0179, 0.1112, 0.5712], ["O", 0.5765, 0.7711, 0.4888], ["O", 0.3927, 0.4217, 0.8891], ["O", 0.6865, 0.4831, 0.1661], ["O", 0.5222, 0.8783, 0.8718], ["O", 0.3867, 0.82, 0.3879], ["O", 0.2679, 0.702, 0.57], ["O", 0.0662, 0.8521, 0.951], ["O", 0.2487, 0.4878, 0.6764], ["O", 0.6445, 0.4978, 0.4479], ["O", 0.9556, 0.2162, 0.9071], ["Al", 0.4438, 0.7306, 0.1342], ["O", 0.1519, 0.9648, 0.225], ["Ta", 0.6146, 0.3395, 0.1933], ["Al", 0.3843, 0.8277, 0.8048], ["Al", 0.3425, 0.5614, 0.9388], ["O", 0.1921, 0.2743, 0.917], ["O", 0.0315, 0.4201, 0.056], ["Ta", 0.7468, 0.8389, 0.4861], ["Ta", 0.2396, 0.5313, 0.5276], ["O", 0.1605, 0.7329, 0.3142], ["O", 0.8821, 0.926, 0.5686], ["O", 0.9677, 0.5843, 0.3079], ["O", 0.6892, 0.2769, 0.3554], ["O", 0.6843, 0.8923, 0.6569], ["O", 0.5818, 0.1075, 0.2873], ["O", 0.8728, 0.7752, 0.752], ["O", 0.3226, 0.2832, 0.7077], ["O", 0.8185, 0.7066, 0.5383], ["Al", 0.3854, 0.0785, 0.4266], ["Al", 0.5367, 0.0419, 0.8907], ["O", 0.5438, 0.6575, 0.2645], ["O", 0.4278, 0.8388, 0.6539], ["Al", 0.4829, 0.2941, 0.9106], ["O", 0.5555, 0.056, 0.0521], ["Al", 0.5396, 0.809, 0.3348], ["O", 0.5563, 0.0702, 0.7292], ["Al", 0.0096, 0.7297, 0.3558], ["Al", 0.34, 0.2619, 0.5598], ["Al", 0.0096, 0.2156, 0.2875], ["Al", 0.2562, 0.3816, 0.8095], ["O", 0.4071, 0.5846, 0.469], ["O", 0.8932, 0.1468, 0.3613], ["O", 0.6917, 0.8451, 0.3214], ["O", 0.9502, 0.9897, 0.803], ["O", 0.3524, 0.5999, 0.0892], ["Al", 0.0614, 0.5535, 0.9728], ["Ta", 0.7981, 0.9298, 0.795], ["O", 0.3546, 0.0356, 0.2773], ["Al", 0.75, 0.124, 0.2881], ["Al", 0.1393, 0.0752, 0.4824], ["O", 0.8199, 0.1369, 0.6855]]}, "structure_after_r2scan": {"lattice_angstrom": [[11.355, -0.017, 0.051], [-0.017, 11.201, 0.045], [0.051, 0.045, 11.224]], "sites_fractional": [["Al", 0.5972, 0.1543, 0.4532], ["O", 0.3047, 0.7919, 0.1656], ["Al", 0.9567, 0.4673, 0.406], ["O", 0.9313, 0.6365, 0.9426], ["O", 0.6507, 0.2544, 0.5765], ["O", 0.4102, 0.1468, 0.9019], ["O", 0.1942, 0.5264, 0.8924], ["Al", 0.2557, 0.8712, 0.3026], ["O", 0.2769, 0.1195, 0.5328], ["Al", 0.7125, 0.0865, 0.0537], ["O", 0.0879, 0.8445, 0.684], ["Ta", 0.989, 0.1651, 0.7536], ["O", 0.4528, 0.2226, 0.4538], ["O", 0.1373, 0.0863, 0.7888], ["Al", 0.1622, 0.8109, 0.5534], ["O", 0.2705, 0.923, 0.84], ["O", 0.0987, 0.6238, 0.1072], ["O", 0.1357, 0.156, 0.3497], ["O", 0.5102, 0.0137, 0.4973], ["O", 0.5112, 0.869, 0.1913], ["O", 0.7758, 0.0089, 0.1755], ["O", 0.0005, 0.3698, 0.2948], ["O", 0.7281, 0.0523, 0.4541], ["O", 0.8972, 0.8379, 0.3594], ["O", 0.4132, 0.6818, 0.8603], ["Al", 0.255, 0.1192, 0.8967], ["Al", 0.0597, 0.4899, 0.1997], ["O", 0.5688, 0.6903, 0.0443], ["Al", 0.6706, 0.64, 0.1512], ["Al", 0.6656, 0.1918, 0.7212], ["Al", 0.9183, 0.7778, 0.0174], ["O", 0.9617, 0.871, 0.1364], ["Al", 0.0994, 0.9347, 0.0832], ["O", 0.0347, 0.3158, 0.696], ["O", 0.6823, 0.6443, 0.8321], ["O", 0.2866, 0.2558, 0.1989], ["Al", 0.8706, 0.0801, 0.5191], ["Al", 0.964, 0.4366, 0.6342], ["O", 0.5236, 0.3144, 0.0636], ["O", 0.8619, 0.4023, 0.5136], ["O", 0.7984, 0.8519, 0.9421], ["Al", 0.5402, 0.9482, 0.6353], ["Al", 0.4939, 0.0233, 0.1924], ["O", 0.0536, 0.1859, 0.1402], ["Al", 0.3137, 0.3744, 0.2879], ["O", 0.0409, 0.7251, 0.5089], ["O", 0.9071, 0.5293, 0.7337], ["O", 0.2128, 0.4996, 0.2635], ["Al", 0.0621, 0.2715, 0.0083], ["O", 0.7125, 0.0548, 0.8954], ["Al", 0.9461, 0.7853, 0.6173], ["O", 0.1872, 0.9269, 0.4541], ["O", 0.7328, 0.2212, 0.1403], ["O", 0.4706, 0.4141, 0.2837], ["Al", 0.1131, 0.9228, 0.8167], ["Al", 0.832, 0.6317, 0.8155], ["Al", 0.7101, 0.3701, 0.4854], ["Al", 0.2288, 0.6512, 0.1874], ["Al", 0.5197, 0.5358, 0.3743], ["Al", 0.4174, 0.7413, 0.5256], ["O", 0.2854, 0.3784, 0.4562], ["O", 0.2012, 0.0562, 0.0332], ["Al", 0.207, 0.1192, 0.1972], ["Al", 0.8237, 0.8629, 0.2218], ["Al", 0.5699, 0.7214, 0.893], ["O", 0.6142, 0.2764, 0.8365], ["O", 0.0668, 0.4896, 0.5171], ["O", 0.7971, 0.7256, 0.1403], ["O", 0.0172, 0.1099, 0.5694], ["O", 0.5755, 0.7688, 0.4907], ["O", 0.3927, 0.422, 0.8881], ["O", 0.6859, 0.4837, 0.1654], ["O", 0.5207, 0.8793, 0.8727], ["O", 0.3876, 0.8206, 0.3896], ["O", 0.2668, 0.7018, 0.5717], ["O", 0.0666, 0.8509, 0.9514], ["O", 0.2452, 0.4857, 0.6745], ["O", 0.6433, 0.4989, 0.4475], ["O", 0.9555, 0.2165, 0.9068], ["Al", 0.4451, 0.7307, 0.1345], ["O", 0.1539, 0.9642, 0.2243], ["Ta", 0.6132, 0.3392, 0.1929], ["Al", 0.3828, 0.8296, 0.8073], ["Al", 0.3418, 0.5609, 0.9398], ["O", 0.1922, 0.2737, 0.9144], ["O", 0.033, 0.4201, 0.0546], ["Ta", 0.7458, 0.8365, 0.4877], ["Ta", 0.2365, 0.5316, 0.5252], ["O", 0.162, 0.7325, 0.3147], ["O", 0.8796, 0.9253, 0.5712], ["O", 0.9686, 0.5859, 0.306], ["O", 0.69, 0.2774, 0.3563], ["O", 0.6828, 0.8898, 0.6585], ["O", 0.5821, 0.1091, 0.2876], ["O", 0.8721, 0.7731, 0.753], ["O", 0.3258, 0.2821, 0.7077], ["O", 0.8179, 0.7041, 0.5404], ["Al", 0.3869, 0.0773, 0.4278], ["Al", 0.5374, 0.0432, 0.8915], ["O", 0.5431, 0.657, 0.265], ["O", 0.4275, 0.8393, 0.6558], ["Al", 0.4826, 0.2944, 0.911], ["O", 0.5572, 0.0587, 0.0522], ["Al", 0.5399, 0.8086, 0.3359], ["O", 0.5582, 0.0711, 0.7299], ["Al", 0.0109, 0.7315, 0.3543], ["Al", 0.3402, 0.2623, 0.5589], ["Al", 0.0098, 0.2145, 0.2861], ["Al", 0.258, 0.3814, 0.8084], ["O", 0.4055, 0.5835, 0.4698], ["O", 0.893, 0.1456, 0.36], ["O", 0.6918, 0.8433, 0.3228], ["O", 0.9497, 0.9892, 0.8035], ["O", 0.3535, 0.5991, 0.0902], ["Al", 0.0623, 0.555, 0.971], ["Ta", 0.7989, 0.9282, 0.7958], ["O", 0.3559, 0.0346, 0.2787], ["Al", 0.75, 0.1249, 0.2886], ["Al", 0.1397, 0.0756, 0.4815], ["O", 0.8202, 0.1385, 0.685]]}, "run_times": ["r²SCAN and HSE06 on the channel in our DFT code, 2 runs (3 to 12 atoms): 8 to 30 s each on 16 vCPUs (AMD EPYC, Intel Xeon).", "melt and quench of the film with PET-MAD, 16 runs (142 atoms): 1,902 to 4,614 s each on 4 vCPUs (AMD EPYC).", "relaxation of the sheet on the film with PET-MAD and D3, 16 runs (178 atoms): 431 to 839 s each on 4 vCPUs (AMD EPYC).", "r²SCAN+rVV10 relaxation of the stack in our DFT code, 16 runs (178 atoms): 46 to 203 s each on 16 vCPUs (AMD EPYC, Intel Xeon).", "melt, quench and vibrations of the glass with PET-MAD, on its energy's gradient, 6 runs (120 atoms): 2,343 to 4,882 s each on 4 vCPUs (AMD EPYC, Intel Xeon).", "r²SCAN relaxation of the glass in our DFT code, 6 runs (120 atoms): 90 to 386 s each on 16 vCPUs (AMD EPYC, Intel Xeon).", "levels of the glass in our DFT code, once with HSE06 and twice with dielectric-dependent PBE0, 6 runs (120 atoms): 142 to 368 s each on 16 vCPUs (AMD EPYC)."]}